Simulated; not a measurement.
{"formula": "YV2Co2", "space_group": "I4/mmm", "property": "orbital make-up of the electronic states", "method": {"name": "r²SCAN, with Löwdin's projections of the states", "program": "our DFT code", "known_error": "In our tests on 61 crystals, our DFT code and VASP agreed within 0.05 eV on a centre and 1 point on a share nine times in ten, but another choice of orbitals often changes a share by 10 to 60% of itself, and typically moves a centre by 0.1 eV, or by 0.3 for an early metal's d and 0.7 for a metal's p."}, "notes": ["Our DFT code projects the states on free atoms' orbitals, made orthogonal by Löwdin's method, and our own script averages over energy, so counts and shares are approximate.", "A shell's centre is the mean energy of the middle 80% of its filled states, over all its element's atoms, and its marks are the means around their 10% and 90% points. Its count includes its share of the bonds, so a formally empty shell has one too.", "Energies are from the Fermi level, and states are counted down to −12 eV, or −17 for Y 4d and V 3d. A shell may have gaps between its marks, so its centre is a mean and needn't be a level. Weight in a distant band can pull a mark far out, and the centre too.", "Densities of states are of both spins, and are converged to about 5%, except beside narrow peaks and in dips. Those at the Fermi level are averaged over about 0.1 eV, so beside a steep edge they take in its tail.", "The rest of the states lies in shells that aren't named, such as most elements' outer s, or in no orbital, as between the atoms. Most metals' empty p shells aren't projected on, so their neighbours' counts and shares take in part of that weight.", "The d shell of Y is wide enough to take in part of the neighbours' states, so its weight in the filled states and at the Fermi level can be too high.", "The remaining notes are on the crystal's structure and ground state.", "r²SCAN puts the magnetic metals Cr, Fe and Co too low in energy beside many of their compounds, so one that has been made can seem unstable, most of all where that element is among its competing phases."], "values": {"filled_shells": {"Y 4d": {"electrons_per_atom": 2.2, "centre_eV": -2.29, "lower_mark_eV": -4.1, "upper_mark_eV": -0.4}, "V 3d": {"electrons_per_atom": 4.0, "centre_eV": -2.14, "lower_mark_eV": -3.6, "upper_mark_eV": -0.5}, "Co 3d": {"electrons_per_atom": 7.9, "centre_eV": -2.46, "lower_mark_eV": -3.4, "upper_mark_eV": -1.4}}, "states_at_the_fermi_level_per_eV_per_atom": 0.73, "mean_states_per_eV_per_atom_in_ranges_from_the_fermi_level": {"−1.5 to 0 eV": 0.82, "−0.3 to 0 eV": 0.67, "0 to 0.3 eV": 0.7, "0 to 1.5 eV": 1.41}, "shares_at_the_fermi_level_percent": {"V 3d": 45, "Co 3d": 18, "Y 4d": 17, "the rest": 19}, "states_at_the_fermi_level_per_eV_per_atom_of_its_element": {"Y 4d": 0.64, "V 3d": 0.83, "Co 3d": 0.33}}, "structure": {"cell": {"a": 4.02, "c": 9.542}, "sites": [["Y", "2a", 0, 0, 0], ["V", "4d", 0, 0.5, 0.25], ["Co", "4e", 0, 0, 0.3723]], "relaxed_in": "r²SCAN", "starting_structure": "a calculated one from the Alexandria database"}, "ground_state": {"method": "r²SCAN", "program": "our DFT code", "energy_above_hull_meV_per_atom": 95, "magnetic_order": "none"}, "notes_on_the_results": {"notes": ["Within 1.5 eV of the Fermi level the density of states, per eV and atom and averaged over about 0.1 eV, is highest (2.87) at +0.75 eV. It stays above half of that from +0.48 to +0.97 eV. Within 1.5 eV of the Fermi level it is lowest (0.48) at −0.45 eV."]}, "run_times": {"this_property": ["Our DFT code, r²SCAN single point with density of states (5 atoms, 10×10×10 k-mesh, 18×18×18 k-mesh for the density of states): 21 s on 4 vCPUs (AMD EPYC)."]}}